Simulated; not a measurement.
{"formula": "RuAl", "space_group": "Pm-3m", "property": "the elastic constants, and the bulk, shear and Young's moduli", "method": {"name": "small strains, starting from the crystal as relaxed in r²SCAN+D4", "program": "our DFT code", "run_in": "r²SCAN+D4", "as_run": ["Our DFT code strained the relaxed crystal, in r²SCAN+D4."], "in_general": "The cell is strained slightly along each independent direction, its atoms are relaxed, and the elastic constants are read from the stresses, in the ground state's own method and magnetic order. The moduli are Hill's means for a dense polycrystal at 0 K. They say how a perfect crystal gives at first, and nothing of when it yields or breaks. Our DFT code, VASP or ABINIT gives the forces and stresses, and our own scripts fit the constants to them. Outside our DFT code they also relax the atoms, and they correct VASP's stress for its cutoff."}, "notes": ["Our DFT code strained the relaxed crystal, in r²SCAN+D4."], "structure": {"cell": {"a": 2.975}, "sites": [["Ru", "1a", 0, 0, 0], ["Al", "1b", 0.5, 0.5, 0.5]], "relaxed_in": "r²SCAN+D4", "starting_structure": "a measured one from the Crystallography Open Database"}, "values": {"bulk_modulus_in_GPa": 227, "shear_modulus_in_GPa": 119, "Young's_modulus_in_GPa": 304}, "notes_on_the_results": {"notes": ["Elastic constants in GPa (atoms relaxed under strains of about 2%): C₁₁ = 355, C₁₂ = 163, C₄₄ = 138.", "A polycrystal, by Hill's mean: bulk modulus 227 GPa, shear modulus 119 GPa, Young's modulus 304 GPa, Poisson's ratio 0.28.", "A scan of these strained cells with the program dftd4 found no sharp step in D4."]}, "run_times": {"this_calculation": ["Our DFT code, r²SCAN+D4 relaxation in a fixed cell for the elastic constants, 2 runs (2 atoms, 27×27×27 k-mesh, 1 step): 11 to 15 s each on 16 vCPUs.", "Our DFT code, r²SCAN+D4 relaxation in a fixed cell for the elastic constants (2 atoms, 27×27×27 k-mesh, 1 step): 4 s on 4 vCPUs (AMD EPYC).", "dftd4, D4 dispersion coefficients under strain (2 atoms): 1 s on 4 vCPUs (Intel Xeon).", "Together these used 7.3 vCPU-minutes."]}}